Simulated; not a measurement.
{"formula": "Ru2HfSn", "space_group": "Fm-3m", "property": "relaxed structure and ground state", "method": {"name": "AM05", "program": "VASP 6.6.1", "in_general": "The crystal is relaxed with density functional theory in VASP, a plane-wave PAW code, using AM05, a GGA functional, with spin. DFT starts from a learned potential's guess (PET-MAD or PET-OMat) where that lies near the starting structure, and from the starting structure too where the guess goes far. A few collinear magnetic orders are tried wherever a moment survives, and the relaxation keeps the starting symmetry unless such an order lowers it. All this is at 0 K, for perfectly ordered crystals, without zero-point energy, spin–orbit coupling, a Hubbard U or long-range dispersion forces. VASP gives the energies, forces and stresses, and our own optimiser moves the atoms and the cell, with the stress corrected for the finite cutoff."}, "values": {"volume_Å3_per_atom": 16.07, "density_g_per_cm3": 12.9, "formation_energy_eV_per_atom": -0.629, "band_gap_eV": 0.0, "magnetic_order": "none"}, "structure": {"cell": {"a": 6.359}, "sites": [["Ru", "8c", 0.25, 0.25, 0.25], ["Hf", "4a", 0, 0, 0], ["Sn", "4b", 0.5, 0.5, 0.5]], "relaxed_in": "AM05", "starting_structure": "a calculated one from the Materials Project", "before_relaxation": {"space_group": "Fm-3m", "cell": {"a": 6.402}, "sites": [["Ru", "8c", 0.25, 0.25, 0.25], ["Hf", "4a", 0, 0, 0], ["Sn", "4b", 0.5, 0.5, 0.5]]}}, "notes_on_the_results": {"notes": ["Relaxed Ru₂HfSn: space group Fm-3m, 4 atoms in the primitive cell, 16.07 Å³ per atom, 12.90 g/cm³", "Neighbours: Ru has 4 Hf at 2.75 Å, 4 Sn at 2.75 Å and 6 Ru at 3.18 Å. Hf has 8 Ru at 2.75 Å and 6 Sn at 3.18 Å. Sn has 8 Ru at 2.75 Å and 6 Hf at 3.18 Å.", "Formation energy: −0.629 eV per atom, from hcp Ru (space group P6_3/mmc), hcp Hf (space group P6_3/mmc) and grey Sn (space group Fd-3m).", "Magnetism: no moments. No lower state came from starting with parallel spins.", "Band gap (AM05): none, as the valence and conduction bands overlap, by at least 0.24 eV. The density of states at the Fermi level, averaged over about 0.1 eV, is 0.06 per eV per atom."]}, "run_times": {"this_calculation": ["The learned potential PET-MAD, first guess at the structure, which DFT may not use (4 atoms): 13 s on 4 vCPUs (AMD EPYC).", "VASP, AM05 single point, 3 runs (4 atoms, light settings): from 16 s (7×7×7 k-mesh) to 20 s (4×4×4 k-mesh, spin-polarised) on 16 vCPUs, summing to 54 s.", "The learned potential PET-OMat, finite-difference Hessian to precondition DFT's relaxation, 2 runs (4 atoms): 9 to 10 s each on 4 vCPUs (AMD EPYC).", "VASP, AM05 relaxation, 2 runs (4 atoms, 3 steps): 70 s (7×7×7 k-mesh) and 88 s (12×12×12 k-mesh) on 16 vCPUs (AMD EPYC).", "VASP, AM05 single point with band energies (4 atoms, 9×9×9 k-mesh, bands at 259 k-points): 66 s on 16 vCPUs (AMD EPYC).", "Together these used 76 vCPU-minutes."]}}